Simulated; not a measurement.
{"material": "amorphous Na₃₄Al₃₁Si₂₀Mg₁₅ oxide", "nominal_atomic_percent": {"Al": 14.19, "Mg": 6.86, "Na": 15.56, "O": 54.23, "Si": 9.15}, "how_its_cells_were_made": "The learned potential PET-MAD-S 1.6 cooled 6 melts of about 101 atoms (starting temperature 3900 to 4200 K) at 85 to 92 K/ps, with its pressure corrected to DFT's, to 45% of their starting temperature, and then to 300 K in a few ps. VASP, in r²SCAN+rVV10 without spin, then relaxed each glass's atoms and volume at 0 K. Springs kept the hot anions from pairing. So fast a quench leaves more disorder than a real glass has, and the composition may really crystallise or unmix.", "cells": 6, "density": {"method": "The volume that VASP's r²SCAN+rVV10 gave after the learned potential's quench.", "known_error": "It was 4% from the measured density (root mean square) in 45 oxide glasses and dense films.", "g_per_cm3": 2.58}, "thermal_conductivity": {"method": "Calculated by the harmonic theory of Allen and Feldman, in r²SCAN+rVV10 without spin, by our plane-wave PAW DFT code. That relaxed each cell's atoms again at its volume, to 0.003 eV/Å, and found its force constants by perturbation theory, at 500 eV and Γ. They were interpolated to 4×4×4 wavevectors, with the long-ranged forces of the Born charges. A mode's diffusivity sums its couplings to the others by the heat flux, and we gave that sum's delta function a Gaussian's standard deviation of 1.2 meV, which is four spacings of the lower half of the modes. The modes have Bose–Einstein statistics, and the structure is frozen at every temperature. Anharmonicity, the long free paths of sound waves, any electrons' heat and a film's interfaces are left out.", "known_error": "It usually reads low, and it failed its check on films. For about 55 bulk oxide glasses at room temperature, it gave a median 0.8 of the measured value, and 0.65 to 1.1 for eight in ten. About a quarter of those were measured as diffusivities, which we multiplied by our own heat capacities. For 19 oxide and nitride films the median was 0.8 too, but that range was 0.5 to 1.6, and it predicted the changes between one laboratory's films no better than assuming none. In–Zn and In–Ga–Zn oxides read 0.45 to 0.75, and no oxide of Hf or Zr could be checked. Other temperatures are nearly unchecked, and the cold values can be much lower still, as Si₃N₄'s was at 100 K.", "numerical_tests": "In tests on three to fourteen oxide cells each, other k-points, a higher cutoff or HSE06 moved the value at 300 K by under 2%. Twice the atoms moved Al₂O₃'s by 2%, and SiO₂'s by −1 ± 8%. VASP's force constants, with our own sum, agreed within 3% in two cells.", "cautions": ["Some of these results are doubtful; see the notes after them."], "at_300_k_w_per_m_k": 0.936, "its_standard_error_over_the_cells": 0.02, "by_cell_at_300_k_w_per_m_k": {"1": 1.02, "2": 0.921, "3": 0.908, "4": 0.914, "5": 0.948, "6": 0.907}, "thermal_diffusivity_at_300_k_mm2_per_s": 0.427, "by_temperature_w_per_m_k": {"100 K": 0.485, "150 K": 0.672, "200 K": 0.794, "250 K": 0.877, "300 K": 0.936, "400 K": 1.01, "500 K": 1.05, "600 K": 1.08}, "notes_on_the_results": {"cautions": ["In cell 2, some interpolated modes away from Γ are imaginary, and are left out."]}}, "minimum_thermal_conductivity": {"method": "Cahill and Pohl's formula, for comparison, with the speeds of sound from Voigt's averages of VASP's r²SCAN+rVV10 elastic constants. For those a learned potential proposed how the ions follow a strain.", "known_error": "For about 75 oxides and nitrides, the value at 300 K was a median 1.0 times the measured one, and 0.7 to 1.6 for eight in ten. Such cells' Young's moduli average about a fifth under the measured ones, so the speeds are probably a tenth low.", "longitudinal_and_transverse_speeds_km_per_s": [5.83, 3.33], "at_300_k_w_per_m_k": 1.1, "at_high_temperature_w_per_m_k": 1.3}, "thermodynamics": {"method": "Our harmonic sums over the same r²SCAN+rVV10 modes of our DFT code, at constant volume.", "known_error": "They weren't checked against measurements. They leave out anharmonicity, expansion, the glass transition and the configurational entropy.", "heat_capacity_j_per_g_k": {"100 K": 0.342, "150 K": 0.517, "200 K": 0.655, "250 K": 0.764, "300 K": 0.849, "400 K": 0.969, "500 K": 1.04, "600 K": 1.09}, "vibrational_entropy_at_300_k_j_per_k_and_mole_of_atoms": 17.6, "zero_point_energy_mev_per_atom": 81.6}, "vibrations": {"method": "Our sums over the same harmonic r²SCAN+rVV10 modes and Allen–Feldman diffusivities of our DFT code, with the cells pooled. A participation ratio is 1 where all atoms share a mode's energy equally.", "known_error": "They weren't checked against measurements. In four cells of various glasses, VASP's wavenumbers agreed within about 5 cm⁻¹ (root mean square). So small a cell describes the lowest band poorly, and overstates a localised mode's participation ratio.", "columns": ["per cent of the modes", "their mean diffusivity in mm²/s", "per cent of the conductivity at 300 K", "their mean participation ratio at Γ", "per cent of the infrared intensity at Γ, by the Born charges of every cell"], "by_wavenumber_per_cm": {"0 to 100": [7.0, 0.718, 16.9, 0.27, 1.0], "100 to 200": [17.3, 0.541, 30.3, 0.36, 3.3], "200 to 300": [16.4, 0.479, 23.7, 0.42, 4.8], "300 to 400": [13.1, 0.403, 14.3, 0.44, 7.6], "400 to 500": [10.5, 0.281, 6.9, 0.4, 8.7], "500 to 600": [7.8, 0.221, 3.4, 0.31, 7.9], "600 to 700": [7.0, 0.176, 2.0, 0.24, 9.8], "700 to 800": [5.1, 0.123, 0.8, 0.15, 12.5], "800 to 900": [5.6, 0.125, 0.7, 0.1, 16.6], "900 to 1000": [5.8, 0.157, 0.7, 0.12, 16.6], "1000 to 1100": [4.0, 0.177, 0.4, 0.08, 10.4], "1100 to 1200": [0.3, 0.096, 0.0, 0.03, 0.7]}}, "dielectric_response": {"method": "Perturbation theory in r²SCAN+rVV10 by our DFT code, on a shifted 2×2×2 mesh, with the ions' part from the harmonic modes at Γ. One soft mode can dominate that part in a cell, so these are medians over every cell.", "known_error": "These weren't themselves checked against measurements. In 356 oxide cells both constants were a median 2% above those of a method in VASP, whose static constant erred by about 25% against measured oxides. That one was 1.6 to 1.8 times too high for five of nine films with much La or Zr, and only 0.4 to 0.6 of the four highest measured constants, those of Nb₂O₅, SrTa₂O₆, LaLuO₃ and a bismuth borate.", "electronic_dielectric_constant": 2.41, "static_dielectric_constant": 7.15, "mean_born_charges_e": {"Al": 2.47, "Mg": 1.9, "Na": 1.06, "O": -1.67, "Si": 2.88}}, "run_times": ["r²SCAN+rVV10 relaxation, perturbation theory with a field and Allen–Feldman sums in our DFT code, 6 runs (100 to 103 atoms): 459 to 631 s each on 16 vCPUs (AMD EPYC)."]}